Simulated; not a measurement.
{"formula": "Rb3Cd2F7", "space_group": "I4/mmm", "property": "band gap", "method": {"name": "HSE06, without phonons or spin–orbit coupling, but for the values that name the coupling", "program": "dft"}, "notes": ["Coordinates of k are in the reciprocal axes of the conventional cell."], "structure": {"cell": {"a": 4.416, "c": 22.637}, "sites": [["Rb", "2a", 0, 0, 0], ["Rb", "4e", 0, 0, 0.1844], ["Cd", "4e", 0, 0, 0.402], ["F", "2b", 0, 0, 0.5], ["F", "4e", 0, 0, 0.3048], ["F", "8g", 0, 0.5, 0.0957]], "relaxed_in": "r²SCAN", "starting_structure": "a calculated one, made by putting other elements into a structure from the Materials Project or the Crystallography Open Database and relaxing it with the learned potential PET-OMat"}, "values": {"band_gap_eV": 5.62, "gap_type": "indirect", "valence_top_at": "zone-boundary point k = (0.5, 0.5, 0.5)", "conduction_bottom_at": "Γ", "least_direct_gap_eV": 6.81, "least_direct_gap_at": "Γ", "band_gap_with_spin_orbit_eV": 5.61}, "ground_state": {"method": "r²SCAN", "program": "dft", "energy_above_hull_meV_per_atom": 0, "band_gap_eV": 4.34, "magnetic_order": "none"}, "notes_on_the_results": {"notes": ["The gap with spin–orbit coupling is HSE06's, less the 0.01 eV that the coupling takes from the gap in r²SCAN on this structure."], "on_the_method": {"known_error": "In our tests on ten ionic halides to which it gave 4 to 6 eV, HSE06 was 1.1 to 2.6 eV narrower than the measured band gap."}}, "run_times": {"this_property": ["HSE06 single point with band energies (12 atoms, 25 k-points, bands at 4 k-points): 13 s on 16 vCPUs (Intel Xeon).", "r²SCAN+SOC single point with band energies (12 atoms, 49 k-points, with a search for the band edges over many further k-points): 10 s on 16 vCPUs (Intel Xeon).", "Together these used 6.1 vCPU-minutes.", "Of these, the runs added for a study of the band edges with spin–orbit coupling (methods run: r²SCAN+SOC) used 2.7 vCPU-minutes.", "A calculation may also rest on runs that weren't added for it."]}}